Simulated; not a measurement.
{"formula": "BaCa2CuF8", "space_group": "P-1", "property": "magnetic ground state among collinear orders", "method": {"name": "r²SCAN", "program": "dft", "known_error": "On insulators without a U in our tests, it told rightly whether a magnet has a net moment or is an antiferromagnet in 124 of 135, missed measured ordered moments by 0.4 μB on average, and gave an order to 9 of 22 that really have none. Its competing phases and elements may have used one too. Put on one zero, their energies agreed within 0.13 meV per atom in nine of ten, but about one magnetic run in fifty ended in another state."}, "notes": ["The moments are spins alone, and a site's is that within a sphere whose radius is about 0.4 of its atom's shortest bond.", "A label such as F2 counts that element's sites, in the structure's order."], "caution": "Some of these results are doubtful; see the notes after them.", "values": {"magnetic_order": "antiferromagnetic", "kind_of_order_is_decided_in_this_method": true, "net_moment_μB_per_formula_unit": 0.0, "site_moments_μB": {"Cu": [0.76, -0.76], "F2": [0.06, -0.06], "F3": [0.06, -0.06]}, "list_of_orders": [{"order": "the ground state's order (spins opposed in none of the Cu–Cu pairs at 4.29 Å, all at 5.48 Å and all at 7.67 Å)", "energy_meV_per_magnetic_atom": -0.7}, {"order": "spins opposed in none of the Cu–Cu pairs at 4.29 Å, all at 5.48 Å and none at 7.67 Å", "energy_meV_per_magnetic_atom": -0.7}, {"order": "spins opposed in all of the Cu–Cu pairs at 4.29 Å, none at 5.48 Å and all at 7.67 Å", "energy_meV_per_magnetic_atom": -0.7}, {"order": "spins opposed in all of the Cu–Cu pairs at 4.29 Å, none at 5.48 Å and none at 7.67 Å", "energy_meV_per_magnetic_atom": -0.6}, {"order": "parallel spins", "energy_meV_per_magnetic_atom": 0}]}, "structure": {"cell": {"a": 4.295, "b": 5.476, "c": 7.674, "alpha": 89.59, "beta": 84.71, "gamma": 87.11}, "sites": [["Ba", "1a", 0, 0, 0], ["Ca", "2i", 0.4427, 0.4996, 0.2602], ["Cu", "1b", 0, 0, 0.5], ["F", "2i", 0.0619, 0.3654, 0.7635], ["F", "2i", 0.2031, 0.1282, 0.299], ["F", "2i", 0.3199, 0.7382, 0.5092], ["F", "2i", 0.4967, 0.7302, 0.9991]], "relaxed_in": "r²SCAN", "starting_structure": "a calculated one from the Alexandria database"}, "ground_state": {"method": "r²SCAN", "program": "dft", "energy_above_hull_meV_per_atom": 87}, "notes_on_the_results": {"notes": ["By their coarse meshes of k-points, the list's energies can be several meV off.", "The lowest orders that were compared lie within 1 meV per magnetic atom of each other, so in this method the crystal would order only below about 10 K, if at all, unless other pairs of spins couple more strongly.", "Spins are parallel out to 4.29 Å, and opposed in all of the Cu–Cu pairs at 5.48 Å and in all at 6.79 Å. The spins form alternating (011) layers, 4.5 Å apart.", "This is the lowest state found from nine collinear starts. The list's distances and energies, per Cu, are from rougher runs with fewer k-points, on the structure relaxed from parallel spins. With the full k-points, and relaxed only where that promised a gain, this state lies 0.7 meV per Cu below parallel spins. Relaxing this order promised next to no gain, so its structure is the one to which the parallel start relaxed. The list leaves out further states, from 0.0 up.", "Without a U, the gap in r²SCAN of a compound with moments on an open d shell can be several times too narrow."]}}